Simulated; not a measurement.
{"formula": "Hg3ZnS4", "space_group": "P-43m", "property": "self-trapping of a carrier as a small polaron", "of": {"carrier": "hole"}, "method": {"name": "r²SCAN+rVV10 supercell at one k-point, searched from several distortions in PBEsol, with the carrier's self-interaction avoided by taking its energy from an orbital of the distorted, neutral cell and its forces from a run with a twentieth of it, and corrected for the cell's size", "program": "VASP 6.6.1, with our DFT code for the permittivities, and pydefect 0.10.1 for the correction", "known_error": "In 34 cases in oxides and halides, of which only three were free holes, it agreed with measurement on whether a carrier traps itself."}, "notes": ["The values leave out spin–orbit coupling."], "caution": "Some of these results are doubtful; see the notes after them.", "values": {"trapping_energy_eV": 0.0}, "structure": {"cell": {"a": 5.757}, "sites": [["Hg", "3c", 0, 0.5, 0.5], ["Zn", "1a", 0, 0, 0], ["S", "4e", 0.2343, 0.2343, 0.2343]], "relaxed_in": "r²SCAN+rVV10", "starting_structure": "a calculated one from the Alexandria database"}, "ground_state": {"method": "r²SCAN+rVV10", "program": "our DFT code", "energy_above_hull_meV_per_atom": 42, "magnetic_order": "none"}, "notes_on_the_results": {"notes": ["The supercell has 48 atoms, and its images lie 10.0 Å apart. In that cell, at one mean-value k-point, away from Γ, VASP relaxed four starting distortions with PBEsol, in which none bound the hole, and then the likeliest that hadn't stayed localised with r²SCAN+rVV10. In r²SCAN+rVV10, at that k-point, the undistorted cell's highest filled orbital is 68% on S and 29% on Hg, counting only what lies within spheres about the atoms.", "No self-trapped hole was found. Held on a pair of S that were 4.07 Å apart, it costs 0.7 eV more than a free one in PBEsol. From the likeliest other starting structure it spread too far to count as localised in both functionals, even when the forces that it exerts on the atoms were artificially increased. So the trapping energy is given as 0. A large polaron, wider than the cell, isn't ruled out.", "A starting distortion around a single atom was calculated for S and Hg, and for no other element. The valence-band top is mixed with Hg's 5d levels, which r²SCAN+rVV10 puts too high. That favours a free hole, so a hole that would trap itself may have been missed.", "The remaining notes are on the crystal's structure and ground state.", "In r²SCAN+rVV10, a gap as narrow as this crystal's is often half the real one, or less."]}, "run_times": {"this_property": ["Our DFT code, r²SCAN single point, 2 runs (8 atoms): 4 s (54 k-points) and 6 s (256 k-points) on 4 vCPUs (AMD EPYC).", "Our DFT code, r²SCAN single point with band energies, 2 runs (8 atoms, 128 k-points): 5 s (bands at 2 k-points) and 12 s (bands at 48 k-points) on 4 vCPUs (AMD EPYC).", "Our DFT code, r²SCAN DFPT permittivity and Born charges with their ground state (8 atoms, 54 k-points): 1.7 min on 4 vCPUs (AMD EPYC).", "Our DFT code, r²SCAN DFPT Γ-point phonons with their ground state (8 atoms, 54 k-points): 9.4 min on 4 vCPUs (AMD EPYC).", "pydefect, finite-size charge corrections: 3 s on 4 vCPUs (AMD EPYC)."]}}